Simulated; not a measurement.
{"formula": "CrIrF6", "space_group": "R-3", "property": "magnetic ordering temperature, exchange couplings and magnons", "method": {"name": "r²SCAN+U (U = 1 eV on Cr) fit to collinear orders' energies, with a classical Monte Carlo", "program": "The DFT code and UppASD 6.0.2", "known_error": "On oxides and fluorides with a U it was mostly too low, and came within a quarter of the measured ordering temperature for 7 of 9 in our first test but only 1 of 11 in a second, where it gave 0.1 to 2 times the measured one, and it was far too high for a ferromagnetic iodide."}, "notes": ["The couplings are from the energies of collinear orders, with the relaxed crystal held. 18 runs were made, in cells of up to 32 atoms. The k-meshes have 24 to 60 points.", "The magnons are from linear spin-wave theory without anisotropy.", "The Curie–Weiss temperature is much rougher than an ordering temperature, and can have the wrong sign where couplings compete.", "A coupling's neighbours are the number of such pairs that an atom of its first site has, on average.", "With the same couplings, quantum spins S would have mean-field and Curie–Weiss temperatures (S + 1)/S times as large as these classical ones.", "With a U the couplings and magnons may still be too strong. Classical spins order too low, which can hide that in the temperature.", "The values leave out spin–orbit coupling.", "The remaining notes are on the crystal's structure and ground state.", "In our tests on five chlorides and bromides, the gap in r²SCAN with a U was up to 1.5 eV too narrow. We have tested no fluoride, whose gap may be several eV too narrow.", "With spin–orbit coupling a gap in r²SCAN+U is usually too narrow, so it needn't be nearer the real one than the gap without.", "r²SCAN+U can choose the wrong magnetic order, or give one to a crystal that really has none."], "structure": {"cell": {"a": 4.917, "c": 13.553}, "sites": [["Cr", "3a", 0, 0, 0], ["Ir", "3b", 0, 0, 0.5], ["F", "18f", -0.0194, 0.3232, 0.4148]], "relaxed_in": "r²SCAN+U (U = 1 eV on Cr)", "starting_structure": "a calculated one from the Open Quantum Materials Database"}, "values": {"curie_temperature_K": 15, "mean_field_temperature_K": 18, "curie_weiss_temperature_K": 18, "model_keeps_the_order": true, "magnon_bandwidth_meV": 4.8, "spin_wave_stiffness_meV_Å2": 20, "exchange_stiffness_pJ_per_m": 0.26, "mean_spins_with_what_they_induce_μB": {"Cr": 3.0}, "chief_couplings": [{"pair": "Cr–Cr", "distance_Å": 4.92, "neighbours": 6, "J_meV": 0.26}, {"pair": "Cr–Cr", "distance_Å": 5.34, "neighbours": 6, "J_meV": 0.12}, {"pair": "Cr–Cr", "distance_Å": 7.26, "neighbours": 6, "J_meV": 0.39}]}, "ground_state": {"method": "r²SCAN+U", "program": "dft", "energy_above_hull_meV_per_atom": 10, "magnetic_order": "ferromagnetic"}, "notes_on_the_results": {"notes": ["They are fitted to E = −Σ J e·e over pairs of unit vectors, so a positive J favours parallel spins. There are 6 couplings, out to 8.8 Å, which take in those of longer bonds. Of the couplings, 3 are too small to tell from none, and taken as none. The fit misses the energies by 0.01 meV per spin, where those energies span 3.6 meV per spin.", "All of one atom's couplings add up to: Cr +4.63 meV.", "In the model this order is stable against every small turn, so no spiral, canting or other order lies lower."]}, "run_times": {"this_property": ["r²SCAN+U single point, 2 runs (16 atoms, 50 k-points, spin-polarised): 10 s each on 4 vCPUs (AMD EPYC).", "r²SCAN+U single point, 16 runs (spin-polarised): from 8 s (16 atoms, 60 k-points) to 20 s (32 atoms, 30 k-points) on 16 vCPUs (AMD EPYC), summing to 3.6 min.", "UppASD, classical Heisenberg Monte Carlo temperature scan with the model's ground state and spin waves (1 spin and 9 couplings per cell, supercells of some thousands of spins): 27 s on 16 vCPUs (AMD EPYC).", "Together these used 66 vCPU-minutes."]}}